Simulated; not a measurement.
{"formula": "TlAgMgCl6", "space_group": "P-31c", "property": "Bader charges", "method": {"name": "r²SCAN+rVV10, with Bader's analysis of the density", "program": "our DFT code", "known_error": "In our tests on over 100 crystals, our DFT code's and VASP's mean charges of an element differed by 0.01 e in the median, and by about 0.3 e at most, in perchlorates, where our DFT code's match a calculation with all the electrons."}, "notes": ["A Bader charge is not an oxidation state: in a salt it's usually smaller, and in an alloy it also counts how the atoms share the space.", "Our own script averages the atoms' charges, and gives any maximum of the density on a bond between two like atoms of a non-metal or metalloid to those atoms.", "The values leave out spin–orbit coupling.", "The remaining notes are on the crystal's structure and ground state.", "r²SCAN+rVV10 puts Cu's and Ag's filled d levels too high, so such a compound's gap is typically 1 to 2 eV too narrow, and can close."], "structure": {"cell": {"a": 6.471, "c": 11.883}, "sites": [["Tl", "2c", "1/3", "2/3", 0.25], ["Ag", "2b", 0, 0, 0], ["Mg", "2d", "2/3", "1/3", 0.25], ["Cl", "12i", 0.0126, 0.3564, 0.6284]], "relaxed_in": "r²SCAN+rVV10", "starting_structure": "a calculated one from the Alexandria database"}, "values": {"mean_charges_e": {"Tl": 1.39, "Ag": 0.68, "Mg": 1.74, "Cl": -0.63}, "mean_basin_volumes_Å3": {"Tl": 17.7, "Ag": 19.4, "Mg": 5.5, "Cl": 28.8}}, "ground_state": {"method": "r²SCAN+rVV10", "program": "our DFT code", "energy_above_hull_meV_per_atom": 5, "magnetic_order": "none"}, "run_times": {"this_property": ["Our DFT code, r²SCAN+rVV10 single point with Bader charges (18 atoms, 144 k-points): 11 s on 16 vCPUs (Intel Xeon)."]}}